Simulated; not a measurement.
{"formula": "SmNi2As2", "space_group": "I4/mmm", "property": "electric field gradients and quadrupole couplings", "method": {"name": "r²SCAN", "program": "our DFT code", "known_error": "In our tests on 74 crystals, 83 quadrupole couplings of various elements lay typically 10% from the measured ones, and within 25% four times in five, though small ones can be far off."}, "notes": ["The gradients are for atoms at rest. Vzz is the tensor's principal value of largest size. A coupling is the size of eQVzz/h, for the isotope's tabulated quadrupole moment Q (Stone, IAEA, INDC(NDS)-0833, 2021).", "The gradient at Ni is less sure than the known error says. In our repeats of gradients over 0.3 × 10²¹ V/m² that passed our other checks, our DFT code's and VASP's sizes differed by over a quarter at 17 of 48 sites of Ni and 12 of 44 of Ir, against 4% of all others.", "In our tests on five metals of lanthanides with 4f in the core, each relaxed in both codes, our DFT code's and VASP's gradients at atoms other than the lanthanide and Pt differed by up to a quarter, and small ones and their asymmetries by more.", "Any hyperfine field from the 4f moments of Sm is left out.", "The remaining notes are on the crystal's structure and ground state.", "A real form can lie above another if it is made at high pressure or temperature. DFT can also misrank two forms, as r²SCAN puts rutile above anatase, and hcp Co above bcc.", "Sm is calculated as trivalent, with its 4f electrons held in the core, so their moment and levels are left out. Its PAW file is pslibrary's, regenerated with an added f projector that was set by agreement with VASP."], "caution": "Some of these results are doubtful; see the notes after them.", "values": {"sites": {"Sm": {"Vzz_1e21_V_per_m2": null}, "Ni": {"Vzz_1e21_V_per_m2": 1.44, "asymmetry": 0.0, "isotope": "61Ni", "quadrupole_coupling_size_MHz": 5.65, "highest_NQR_line_MHz": 2.83}, "As": {"Vzz_1e21_V_per_m2": 15.4, "asymmetry": 0.0, "Vzz_axis": "along c (towards a neighbouring As)", "isotope": "75As", "quadrupole_coupling_size_MHz": 116, "highest_NQR_line_MHz": 57.8}}}, "structure": {"cell": {"a": 4.052, "c": 9.911}, "sites": [["Sm", "2a", 0, 0, 0], ["Ni", "4d", 0, 0.5, 0.25], ["As", "4e", 0, 0, 0.3683]], "relaxed_in": "r²SCAN", "starting_structure": "a calculated one from the Materials Project"}, "ground_state": {"method": "r²SCAN", "program": "our DFT code", "energy_above_hull_meV_per_atom": 30, "magnetic_order_without_4f_moments": "none"}, "notes_on_the_results": {"notes": ["In 10²¹ V/m², Vzz comes out as −2.3 (asymmetry 0.00) at Sm. That isn't given as a value, since the 4f electrons are frozen as a round shell, which leaves out their own gradient.", "By Löwdin's projections, As's p orbital along the axis of Vzz holds 1.10 electrons, and the two across it 1.34 each on average. These counts move charge from anions to cations, so they compare only between sites with like neighbours, and to about 0.03 electron. In our tests such counts followed large changes of a gradient, but not always those of about 10%.", "At Ni, a coarser mesh of k-points may change the gradient by up to a quarter, or by 0.04 × 10²¹ V/m² where it is small.", "The remaining notes are on the crystal's structure and ground state.", "Another structure of this formula, one from the Materials Project in space group P4/nmm, lies 24 meV per atom below the crystal."]}, "run_times": {"this_property": ["Our DFT code, r²SCAN single point with electric field gradients, 2 runs (5 atoms): 31 s (2,304 k-points) and 53 s (4,800 k-points) on 4 vCPUs (Intel Xeon).", "Our DFT code, r²SCAN single point (5 atoms, 1,125 k-points): 24 s on 4 vCPUs (Intel Xeon).", "Together these used 7.2 vCPU-minutes."]}}